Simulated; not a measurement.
{"formula": "Na2Te2O7", "space_group": "Imma", "property": "shifts of the vibrations at Γ with pressure", "method": {"name": "harmonic modes at Γ, from force constants by perturbation theory in r²SCAN, in cells with 2% less and more volume, with the shape and atoms relaxed", "program": "The DFT code, with our own scripts for the modes and their slopes", "known_error": "In our tests on 14 insulators without moments, half of 62 measured slopes, all under 10 cm⁻¹ per GPa, were met within 0.4, and nine in ten within 1.1."}, "notes": ["A Grüneisen parameter is −d ln ν/d ln V, and a slope is that times the frequency over the bulk modulus, both at zero pressure and 0 K.", "In our tests, two codes' Grüneisen parameters differed by up to 0.15 for lines above 170 cm⁻¹, and mostly by up to 0.4 for those from 90 to 150, and none under 90 was compared. For a line near 90 cm⁻¹ that pressure softens fast, they were −5.9 and −4.4.", "Polar modes are taken at their transverse frequencies.", "The values leave out spin–orbit coupling.", "The remaining notes are on the crystal's structure and ground state.", "The gap in r²SCAN is typically 20 to 30% too narrow, by our tests."], "structure": {"cell": {"a": 7.251, "b": 10.124, "c": 7.46}, "sites": [["Na", "4a", 0, 0, 0], ["Na", "4c", 0.25, 0.25, 0.25], ["Te", "4b", 0, 0, 0.5], ["Te", "4d", 0.25, 0.25, 0.75], ["O", "4e", 0, 0.25, 0.8406], ["O", "8h", 0, 0.0815, 0.2816], ["O", "16j", 0.2069, 0.1208, 0.5689]], "relaxed_in": "r²SCAN", "starting_structure": "a calculated one from the Materials Project"}, "values": {"highest_mode_slope_cm-1_per_GPa": 9.6, "highest_mode_gruneisen_parameter": 1.26, "least_gruneisen_parameter_of_modes_from_50_cm-1": -1.3, "modes": [{"frequency_cm-1": 83, "symmetry": "B1g", "allowed_in": "Raman", "gruneisen_parameter": -1.3, "slope_cm-1_per_GPa": -1.0, "kinetic_energy_and_motion": "O 100%"}, {"frequency_cm-1": 106, "symmetry": "B1u", "allowed_in": "infrared", "gruneisen_parameter": 3.3, "slope_cm-1_per_GPa": 3.2, "kinetic_energy_and_motion": "Na 92%"}, {"frequency_cm-1": 109, "symmetry": "B3u", "allowed_in": "infrared", "gruneisen_parameter": 3.1, "slope_cm-1_per_GPa": 3.1, "kinetic_energy_and_motion": "Na 95%"}, {"frequency_cm-1": 114, "symmetry": "Au", "allowed_in": "neither Raman nor infrared", "gruneisen_parameter": 0.6, "slope_cm-1_per_GPa": 0.6, "kinetic_energy_and_motion": "Te 72%, O 16%"}, {"frequency_cm-1": 118, "symmetry": "B2u", "allowed_in": "infrared", "gruneisen_parameter": 1.1, "slope_cm-1_per_GPa": 1.1, "kinetic_energy_and_motion": "Te 49%, Na 37%"}, {"frequency_cm-1": 122, "symmetry": "B3g", "allowed_in": "Raman", "gruneisen_parameter": 0.8, "slope_cm-1_per_GPa": 0.9, "kinetic_energy_and_motion": "O 100%"}, {"frequency_cm-1": 128, "symmetry": "B1u", "allowed_in": "infrared", "gruneisen_parameter": 1.2, "slope_cm-1_per_GPa": 1.4, "kinetic_energy_and_motion": "Te 51%, Na 39%"}, {"frequency_cm-1": 131, "symmetry": "B3u", "allowed_in": "infrared", "gruneisen_parameter": 2.7, "slope_cm-1_per_GPa": 3.2, "kinetic_energy_and_motion": "Na 78%, Te 18%"}, {"frequency_cm-1": 134, "symmetry": "B2u", "allowed_in": "infrared", "gruneisen_parameter": 0.8, "slope_cm-1_per_GPa": 1.0, "kinetic_energy_and_motion": "Na 79%"}, {"frequency_cm-1": 134, "symmetry": "Au", "allowed_in": "neither Raman nor infrared", "gruneisen_parameter": 2.4, "slope_cm-1_per_GPa": 2.9, "kinetic_energy_and_motion": "Na 93%"}, {"frequency_cm-1": 149, "symmetry": "B2u", "allowed_in": "infrared", "gruneisen_parameter": 1.8, "slope_cm-1_per_GPa": 2.4, "kinetic_energy_and_motion": "Na 61%, Te 20%, O 18%"}, {"frequency_cm-1": 153, "symmetry": "B3u", "allowed_in": "infrared", "gruneisen_parameter": 1.0, "slope_cm-1_per_GPa": 1.3, "kinetic_energy_and_motion": "Te 72%, Na 19%"}, {"frequency_cm-1": 154, "symmetry": "B1u", "allowed_in": "infrared", "gruneisen_parameter": 1.2, "slope_cm-1_per_GPa": 1.6, "kinetic_energy_and_motion": "Na 59%, Te 29%"}, {"frequency_cm-1": 160, "symmetry": "Au", "allowed_in": "neither Raman nor infrared", "gruneisen_parameter": 1.4, "slope_cm-1_per_GPa": 2.1, "kinetic_energy_and_motion": "Na 51%, Te 35%"}, {"frequency_cm-1": 168, "symmetry": "B3u", "allowed_in": "infrared", "gruneisen_parameter": 1.8, "slope_cm-1_per_GPa": 2.7, "kinetic_energy_and_motion": "Na 82%, Te 17%"}, {"frequency_cm-1": 181, "symmetry": "B1u", "allowed_in": "infrared", "gruneisen_parameter": 1.81, "slope_cm-1_per_GPa": 3.0, "kinetic_energy_and_motion": "Na 86%"}, {"frequency_cm-1": 193, "symmetry": "B1u", "allowed_in": "infrared", "gruneisen_parameter": 0.72, "slope_cm-1_per_GPa": 1.3, "kinetic_energy_and_motion": "Te 39%, O 35%, Na 26%"}, {"frequency_cm-1": 199, "symmetry": "B2u", "allowed_in": "infrared", "gruneisen_parameter": 1.13, "slope_cm-1_per_GPa": 2.0, "kinetic_energy_and_motion": "O 39%, Na 38%, Te 24%"}, {"frequency_cm-1": 201, "symmetry": "B3g", "allowed_in": "Raman", "gruneisen_parameter": 0.55, "slope_cm-1_per_GPa": 1.0, "kinetic_energy_and_motion": "O 100%"}, {"frequency_cm-1": 205, "symmetry": "Au", "allowed_in": "neither Raman nor infrared", "gruneisen_parameter": 1.92, "slope_cm-1_per_GPa": 3.6, "kinetic_energy_and_motion": "Na 41%, O 36%, Te 23%"}, {"frequency_cm-1": 219, "symmetry": "B2u", "allowed_in": "infrared", "gruneisen_parameter": 1.39, "slope_cm-1_per_GPa": 2.8, "kinetic_energy_and_motion": "O 53%, Te 32%, Na 15%"}, {"frequency_cm-1": 226, "symmetry": "B3u", "allowed_in": "infrared", "gruneisen_parameter": 0.75, "slope_cm-1_per_GPa": 1.5, "kinetic_energy_and_motion": "Te 56%, O 33%"}, {"frequency_cm-1": 236, "symmetry": "B1u", "allowed_in": "infrared", "gruneisen_parameter": 1.36, "slope_cm-1_per_GPa": 2.9, "kinetic_energy_and_motion": "Na 46%, O 28%, Te 25%"}, {"frequency_cm-1": 250, "symmetry": "B2g", "allowed_in": "Raman", "gruneisen_parameter": 0.51, "slope_cm-1_per_GPa": 1.1, "kinetic_energy_and_motion": "O 100%"}, {"frequency_cm-1": 260, "symmetry": "Ag", "allowed_in": "Raman", "gruneisen_parameter": 1.03, "slope_cm-1_per_GPa": 2.4, "kinetic_energy_and_motion": "O 100%"}, {"frequency_cm-1": 262, "symmetry": "B2u", "allowed_in": "infrared", "gruneisen_parameter": 1.11, "slope_cm-1_per_GPa": 2.6, "kinetic_energy_and_motion": "O 74%, Na 22%"}, {"frequency_cm-1": 264, "symmetry": "Au", "allowed_in": "neither Raman nor infrared", "gruneisen_parameter": 0.92, "slope_cm-1_per_GPa": 2.2, "kinetic_energy_and_motion": "O 83%, Te 17%"}, {"frequency_cm-1": 277, "symmetry": "B3u", "allowed_in": "infrared", "gruneisen_parameter": 0.82, "slope_cm-1_per_GPa": 2.0, "kinetic_energy_and_motion": "O 82%, Te 16%"}, {"frequency_cm-1": 291, "symmetry": "B1u", "allowed_in": "infrared", "gruneisen_parameter": 1.34, "slope_cm-1_per_GPa": 3.5, "kinetic_energy_and_motion": "O 67%, Te 24%"}, {"frequency_cm-1": 295, "symmetry": "B1g", "allowed_in": "Raman", "gruneisen_parameter": 0.78, "slope_cm-1_per_GPa": 2.1, "kinetic_energy_and_motion": "O 100%"}, {"frequency_cm-1": 320, "symmetry": "Ag", "allowed_in": "Raman", "gruneisen_parameter": 0.93, "slope_cm-1_per_GPa": 2.7, "kinetic_energy_and_motion": "O 100%"}, {"frequency_cm-1": 321, "symmetry": "B3u", "allowed_in": "infrared", "gruneisen_parameter": 0.98, "slope_cm-1_per_GPa": 2.9, "kinetic_energy_and_motion": "O 93%"}, {"frequency_cm-1": 336, "symmetry": "B1u", "allowed_in": "infrared", "gruneisen_parameter": 2.08, "slope_cm-1_per_GPa": 6.3, "kinetic_energy_and_motion": "Te 45%, O 28%, Na 27%"}, {"frequency_cm-1": 337, "symmetry": "B3g", "allowed_in": "Raman", "gruneisen_parameter": 0.9, "slope_cm-1_per_GPa": 2.8, "kinetic_energy_and_motion": "O 100%"}, {"frequency_cm-1": 342, "symmetry": "B2g", "allowed_in": "Raman", "gruneisen_parameter": 0.99, "slope_cm-1_per_GPa": 3.1, "kinetic_energy_and_motion": "O 100%"}, {"frequency_cm-1": 344, "symmetry": "B2u", "allowed_in": "infrared", "gruneisen_parameter": 2.45, "slope_cm-1_per_GPa": 7.6, "kinetic_energy_and_motion": "O 48%, Na 34%, Te 19%"}, {"frequency_cm-1": 352, "symmetry": "Au", "allowed_in": "neither Raman nor infrared", "gruneisen_parameter": 0.57, "slope_cm-1_per_GPa": 1.8, "kinetic_energy_and_motion": "O 97%"}, {"frequency_cm-1": 398, "symmetry": "B1g", "allowed_in": "Raman", "gruneisen_parameter": 0.97, "slope_cm-1_per_GPa": 3.5, "kinetic_energy_and_motion": "O 100%"}, {"frequency_cm-1": 401, "symmetry": "B1u", "allowed_in": "infrared", "gruneisen_parameter": 1.24, "slope_cm-1_per_GPa": 4.5, "kinetic_energy_and_motion": "O 64%, Te 34%"}, {"frequency_cm-1": 405, "symmetry": "B2u", "allowed_in": "infrared", "gruneisen_parameter": 0.35, "slope_cm-1_per_GPa": 1.3, "kinetic_energy_and_motion": "O 83%, Te 16%"}, {"frequency_cm-1": 416, "symmetry": "B2u", "allowed_in": "infrared", "gruneisen_parameter": 1.31, "slope_cm-1_per_GPa": 4.9, "kinetic_energy_and_motion": "O 62%, Te 37%"}, {"frequency_cm-1": 428, "symmetry": "Ag", "allowed_in": "Raman", "gruneisen_parameter": 0.76, "slope_cm-1_per_GPa": 3.0, "kinetic_energy_and_motion": "O 100%"}, {"frequency_cm-1": 434, "symmetry": "B2g", "allowed_in": "Raman", "gruneisen_parameter": 0.85, "slope_cm-1_per_GPa": 3.3, "kinetic_energy_and_motion": "O 100%"}, {"frequency_cm-1": 434, "symmetry": "B1u", "allowed_in": "infrared", "gruneisen_parameter": 0.45, "slope_cm-1_per_GPa": 1.8, "kinetic_energy_and_motion": "O 87%"}, {"frequency_cm-1": 439, "symmetry": "Au", "allowed_in": "neither Raman nor infrared", "gruneisen_parameter": 1.33, "slope_cm-1_per_GPa": 5.3, "kinetic_energy_and_motion": "O 58%, Te 41%; stretches Te–O"}, {"frequency_cm-1": 451, "symmetry": "B3u", "allowed_in": "infrared", "gruneisen_parameter": 1.32, "slope_cm-1_per_GPa": 5.4, "kinetic_energy_and_motion": "O 59%, Te 40%; stretches Te–O"}, {"frequency_cm-1": 456, "symmetry": "B3g", "allowed_in": "Raman", "gruneisen_parameter": 0.83, "slope_cm-1_per_GPa": 3.4, "kinetic_energy_and_motion": "O 100%"}, {"frequency_cm-1": 470, "symmetry": "Ag", "allowed_in": "Raman", "gruneisen_parameter": 0.71, "slope_cm-1_per_GPa": 3.0, "kinetic_energy_and_motion": "O 100%"}, {"frequency_cm-1": 511, "symmetry": "B1u", "allowed_in": "infrared", "gruneisen_parameter": 0.94, "slope_cm-1_per_GPa": 4.3, "kinetic_energy_and_motion": "O 60%, Te 39%"}, {"frequency_cm-1": 623, "symmetry": "B1g", "allowed_in": "Raman", "gruneisen_parameter": 1.76, "slope_cm-1_per_GPa": 9.9, "kinetic_energy_and_motion": "O 100%; stretches Te–O"}, {"frequency_cm-1": 639, "symmetry": "B2g", "allowed_in": "Raman", "gruneisen_parameter": 1.67, "slope_cm-1_per_GPa": 9.7, "kinetic_energy_and_motion": "O 100%; stretches Te–O"}, {"frequency_cm-1": 665, "symmetry": "B2u", "allowed_in": "infrared", "gruneisen_parameter": 1.64, "slope_cm-1_per_GPa": 9.9, "kinetic_energy_and_motion": "O 92%; stretches Te–O"}, {"frequency_cm-1": 683, "symmetry": "B3g", "allowed_in": "Raman", "gruneisen_parameter": 1.06, "slope_cm-1_per_GPa": 6.6, "kinetic_energy_and_motion": "O 100%; stretches Te–O"}, {"frequency_cm-1": 697, "symmetry": "B3u", "allowed_in": "infrared", "gruneisen_parameter": 1.58, "slope_cm-1_per_GPa": 9.9, "kinetic_energy_and_motion": "O 93%; stretches Te–O"}, {"frequency_cm-1": 708, "symmetry": "B1u", "allowed_in": "infrared", "gruneisen_parameter": 1.51, "slope_cm-1_per_GPa": 9.7, "kinetic_energy_and_motion": "O 94%; stretches Te–O"}, {"frequency_cm-1": 715, "symmetry": "Au", "allowed_in": "neither Raman nor infrared", "gruneisen_parameter": 1.62, "slope_cm-1_per_GPa": 10.5, "kinetic_energy_and_motion": "O 94%; stretches Te–O"}, {"frequency_cm-1": 741, "symmetry": "Ag", "allowed_in": "Raman", "gruneisen_parameter": 0.67, "slope_cm-1_per_GPa": 4.5, "kinetic_energy_and_motion": "O 100%; stretches Te–O"}, {"frequency_cm-1": 779, "symmetry": "B3u", "allowed_in": "infrared", "gruneisen_parameter": 1.56, "slope_cm-1_per_GPa": 11.0, "kinetic_energy_and_motion": "O 96%; stretches Te–O"}, {"frequency_cm-1": 800, "symmetry": "B2u", "allowed_in": "infrared", "gruneisen_parameter": 0.56, "slope_cm-1_per_GPa": 4.0, "kinetic_energy_and_motion": "O 82%, Te 18%; stretches Te–O"}, {"frequency_cm-1": 803, "symmetry": "B1u", "allowed_in": "infrared", "gruneisen_parameter": 0.57, "slope_cm-1_per_GPa": 4.2, "kinetic_energy_and_motion": "O 83%, Te 17%; stretches Te–O"}, {"frequency_cm-1": 805, "symmetry": "B3g", "allowed_in": "Raman", "gruneisen_parameter": 0.95, "slope_cm-1_per_GPa": 6.9, "kinetic_energy_and_motion": "O 100%; stretches Te–O"}, {"frequency_cm-1": 821, "symmetry": "Ag", "allowed_in": "Raman", "gruneisen_parameter": 1.18, "slope_cm-1_per_GPa": 8.8, "kinetic_energy_and_motion": "O 100%; stretches Te–O"}, {"frequency_cm-1": 841, "symmetry": "B2g", "allowed_in": "Raman", "gruneisen_parameter": 1.26, "slope_cm-1_per_GPa": 9.6, "kinetic_energy_and_motion": "O 100%; stretches Te–O"}], "bulk_modulus_GPa": 111, "percent_change_of_axes_for_1_percent_of_volume": {"a": 0.25, "b": 0.28, "c": 0.47}}, "ground_state": {"method": "r²SCAN", "program": "dft", "energy_above_hull_meV_per_atom": 0, "magnetic_order": "none"}, "notes_on_the_results": {"notes": ["A separate calculation of its harmonic spectrum, by frozen waves, found no imaginary mode at its own wavevectors."]}, "run_times": {"this_property": ["r²SCAN relaxation in a fixed cell, 4 runs (22 atoms, 5×5×5 k-mesh): from 31 s (5 steps) to 40 s (2 steps) on 4 vCPUs, summing to 2.3 min.", "r²SCAN relaxation in a fixed cell, 2 runs (22 atoms, 5×5×5 k-mesh): 9 s (1 step) and 14 s (4 steps) on 16 vCPUs (AMD EPYC).", "r²SCAN DFPT Γ-point phonons with their ground state, 3 runs (22 atoms, 72 k-points): 28 s to 1.9 min each on 16 vCPUs, summing to 3.6 min.", "Together these used 73 vCPU-minutes."]}}